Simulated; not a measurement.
{"formula": "K9Y3Si12O32F2", "space_group": "P-1", "property": "band gap", "method": {"name": "HSE06, without phonons or spin–orbit coupling, but for the values that name the coupling", "program": "dft"}, "structure": {"cell": {"a": 6.841, "b": 11.37, "c": 11.392, "alpha": 87.68, "beta": 89.88, "gamma": 80.53}, "sites": [["K", "1a", 0, 0, 0], ["K", "2i", 0.2283, 0.3866, 0.9819], ["K", "2i", 0.3275, 0.1956, 0.2232], ["K", "2i", 0.3368, 0.1541, 0.7861], ["K", "2i", 0.4802, 0.6699, 0.4879], ["Y", "1f", 0.5, 0, 0.5], ["Y", "2i", 0.0123, 0.5118, 0.6623], ["Si", "2i", 0.0574, 0.2322, 0.5107], ["Si", "2i", 0.1555, 0.9099, 0.3027], ["Si", "2i", 0.164, 0.8639, 0.6902], ["Si", "2i", 0.1894, 0.6952, 0.1614], ["Si", "2i", 0.2153, 0.665, 0.8807], ["Si", "2i", 0.4848, 0.4864, 0.2594], ["O", "2i", 0.0009, 0.6491, 0.2166], ["O", "2i", 0.0078, 0.7923, 0.6259], ["O", "2i", 0.0323, 0.3757, 0.5152], ["O", "2i", 0.0402, 0.6026, 0.8359], ["O", "2i", 0.0457, 0.9945, 0.7273], ["O", "2i", 0.1124, 0.8146, 0.4055], ["O", "2i", 0.192, 0.8372, 0.1805], ["O", "2i", 0.2012, 0.6807, 0.0208], ["O", "2i", 0.2215, 0.7965, 0.8187], ["O", "2i", 0.2734, 0.162, 0.5415], ["O", "2i", 0.31, 0.4253, 0.3144], ["O", "2i", 0.336, 0.5121, 0.6513], ["O", "2i", 0.3418, 0.9692, 0.3328], ["O", "2i", 0.3565, 0.8743, 0.6165], ["O", "2i", 0.4027, 0.6269, 0.2156], ["O", "2i", 0.4347, 0.5829, 0.8617], ["F", "2i", 0.2465, 0.1597, 0.0047]], "relaxed_in": "r²SCAN", "starting_structure": "a measured one from the Crystallography Open Database"}, "values": {"band_gap_eV": 6.48, "gap_type": "direct", "valence_top_at": "Γ", "conduction_bottom_at": "Γ", "least_direct_gap_eV": 6.48, "band_gap_with_spin_orbit_eV": 6.48}, "ground_state": {"method": "r²SCAN", "program": "dft", "energy_above_hull_meV_per_atom": 0, "band_gap_eV": 5.42, "magnetic_order": "none"}, "notes_on_the_results": {"notes": ["Spin–orbit coupling doesn't change the gap in r²SCAN on this structure, and so is taken not to change HSE06's."], "on_the_method": {"known_error": "In our tests on 19 crystals other than halides to which it gave over 6 eV, HSE06 missed the measured gap, mostly an edge of absorption, by 0.65 eV on average, and was usually too narrow."}}, "run_times": {"this_property": ["HSE06 single point with band energies (58 atoms, 8 k-points, bands at 5 k-points): 61 s on 32 vCPUs (AMD EPYC).", "r²SCAN+SOC single point with band energies (58 atoms, 12 k-points, with a search for the band edges over many further k-points): 71 s on 16 vCPUs (AMD EPYC).", "Together these used 51 vCPU-minutes.", "Of these, the runs added for a study of the band edges with spin–orbit coupling (methods run: r²SCAN+SOC) used 19 vCPU-minutes.", "A calculation may also rest on runs that weren't added for it."]}}